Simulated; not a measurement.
{"formula": "SrNi6P2", "space_group": "Cmmm", "property": "electric field gradients and quadrupole couplings", "method": {"name": "r²SCAN", "program": "our DFT code", "known_error": "In our tests on 74 crystals, none a known magnet or with a U, 83 quadrupole couplings lay typically 10% from the measured ones, but small ones can be far off, and in four salts with nearly degenerate d orbitals Fe's Mössbauer splittings were mostly 1.6 to 3 times too large."}, "notes": ["The gradients are for atoms at rest. Vzz is the tensor's principal value of largest size. A coupling is the size of eQVzz/h, for the isotope's tabulated quadrupole moment Q (Stone, IAEA, INDC(NDS)-0833, 2021). A site's number counts its element's sites in the structure's order.", "The gradients are those of the magnetic state, whose order, uneven filling of the orbitals or slight distortion can give a site a gradient or an asymmetry that the structure's symmetry forbids. Where it makes a site's atoms differ, the largest is given. An NQR line leaves out the hyperfine field of that order, which would split it.", "The remaining notes are on the crystal's structure and ground state.", "r²SCAN can give a metal moments that are too large, or that the real one lacks, and can choose the wrong order."], "caution": "Some of these results are doubtful; see the notes after them.", "structure": {"cell": {"a": 5.284, "b": 5.641, "c": 8.478}, "sites": [["Sr", "2a", 0, 0, 0], ["Ni", "2c", 0.5, 0, 0.5], ["Ni", "2d", 0, 0, 0.5], ["Ni", "8m", 0.25, 0.25, 0.3229], ["P", "4l", 0, 0.5, 0.2057]], "relaxed_in": "r²SCAN", "starting_structure": "a calculated one from the Alexandria database"}, "values": {"sites": {"Sr": {"Vzz_1e21_V_per_m2": -4.36, "asymmetry": 0.64, "isotope": "87Sr", "quadrupole_coupling_size_MHz": 32.1, "highest_NQR_line_MHz": 5.18}, "Ni1": {"Vzz_1e21_V_per_m2": 2.88, "asymmetry": 0.62, "Vzz_axis": "along c (towards a neighbouring P)", "isotope": "61Ni", "quadrupole_coupling_size_MHz": 11.3, "highest_NQR_line_MHz": 6.0}, "Ni2": {"Vzz_1e21_V_per_m2": -1.79, "asymmetry": 0.82, "Vzz_axis": "along c", "isotope": "61Ni", "quadrupole_coupling_size_MHz": 7.02, "highest_NQR_line_MHz": 3.88}, "Ni3": {"Vzz_1e21_V_per_m2": 0.96, "asymmetry": 0.79, "Vzz_axis": "along c", "isotope": "61Ni", "quadrupole_coupling_size_MHz": 3.77, "highest_NQR_line_MHz": 2.07}, "P": {"Vzz_1e21_V_per_m2": 1.69, "asymmetry": 0.09}}}, "ground_state": {"method": "r²SCAN", "program": "our DFT code", "energy_above_hull_meV_per_atom": 91, "magnetic_order": "ferromagnetic"}, "notes_on_the_results": {"notes": ["By Löwdin's projections, Ni1's d orbitals hold 8.88 electrons, and dxy + dx²−y² − (dxz + dyz)/2 − dz² is +0.09, with z along the axis of Vzz; Ni2's d orbitals hold 8.78 electrons, and dxy + dx²−y² − (dxz + dyz)/2 − dz² is −0.07, with z along the axis of Vzz; Ni3's d orbitals hold 8.88 electrons, and dxy + dx²−y² − (dxz + dyz)/2 − dz² is −0.03, with z along the axis of Vzz. These counts move charge from anions to cations, so they compare only between sites with like neighbours, and to about 0.03 electron. A positive imbalance makes Vzz more positive, but uneven p orbitals, which aren't counted, often outweigh it.", "The gradient at Ni1, Ni2 and Ni3 is less sure than the known error says. In our repeats of gradients over 0.3 × 10²¹ V/m² that passed our other checks, our DFT code's and VASP's sizes differed by over a quarter at 17 of 48 sites of Ni and 12 of 44 of Ir, against 4% of all others.", "At Sr and P, a coarser mesh of k-points may change the gradient by up to a quarter, or by 0.04 × 10²¹ V/m² where it is small.", "Where the asymmetry is near 1, Vzz's sign and axis say little.", "The remaining notes are on the crystal's structure and ground state.", "The crystal's relaxation began in space group P4/mmm with 9 atoms in the primitive cell, and didn't keep that symmetry."]}, "run_times": {"this_property": ["Our DFT code, r²SCAN single point with electric field gradients, 2 runs (36 atoms, spin-polarised): 3.4 min (108 k-points) and 4.0 min (210 k-points) on 16 vCPUs (AMD EPYC).", "Our DFT code, r²SCAN single point (36 atoms, 256 k-points, spin-polarised): 6.6 min on 16 vCPUs (AMD EPYC).", "Together these used 3.7 vCPU-hours."]}}